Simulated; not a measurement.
{"formula": "Sc4CoRh2Ga", "space_group": "R-3m", "property": "orbital make-up of the electronic states", "method": {"name": "r²SCAN, with Löwdin's projections of the states", "program": "our DFT code", "known_error": "In our tests on 61 crystals, our DFT code and VASP agreed within 0.05 eV on a centre and 1 point on a share nine times in ten, but another choice of orbitals often changes a share by 10 to 60% of itself, and typically moves a centre by 0.1 eV, or by 0.3 for an early metal's d and 0.7 for a metal's p."}, "notes": ["Our DFT code projects the states on free atoms' orbitals, made orthogonal by Löwdin's method, and our own script averages over energy, so counts and shares are approximate.", "A shell's centre is the mean energy of the middle 80% of its filled states, over all its element's atoms, and its marks are the means around their 10% and 90% points. Its count includes its share of the bonds, so a formally empty shell has one too.", "Energies are from the Fermi level, and states are counted down to −12 eV, or −17 for Sc 3d, Ga 4s and Ga 4p. A shell may have gaps between its marks, so its centre is a mean and needn't be a level. Weight in a distant band can pull a mark far out, and the centre too.", "Densities of states are of both spins, and are converged to about 5%, except beside narrow peaks and in dips. Those at the Fermi level are averaged over about 0.1 eV, so beside a steep edge they take in its tail.", "The rest of the states lies in shells that aren't named, such as most elements' outer s, or in no orbital, as between the atoms. Most metals' empty p shells aren't projected on, so their neighbours' counts and shares take in part of that weight.", "The d shell of Sc is wide enough to take in part of the neighbours' states, so its weight in the filled states and at the Fermi level can be too high.", "The remaining notes are on the crystal's structure and ground state.", "r²SCAN puts the magnetic metals Cr, Fe and Co too low in energy beside many of their compounds, so one that has been made can seem unstable, most of all where that element is among its competing phases.", "r²SCAN can give a metal moments that are too large, or that the real one lacks, and can choose the wrong order."], "structure": {"cell": {"a": 4.572, "c": 22.479}, "sites": [["Sc", "6c", 0, 0, 0.1209], ["Sc", "6c", 0, 0, 0.3717], ["Co", "3a", 0, 0, 0], ["Rh", "6c", 0, 0, 0.2497], ["Ga", "3b", 0, 0, 0.5]], "relaxed_in": "r²SCAN", "starting_structure": "a calculated one from the Alexandria database"}, "values": {"filled_shells": {"Sc 3d": {"electrons_per_atom": 1.8, "centre_eV": -2.18, "lower_mark_eV": -4.1, "upper_mark_eV": -0.5}, "Co 3d": {"electrons_per_atom": 7.8, "centre_eV": -2.07, "lower_mark_eV": -3.5, "upper_mark_eV": -1.2}, "Rh 4d": {"electrons_per_atom": 8.4, "centre_eV": -2.8, "lower_mark_eV": -3.7, "upper_mark_eV": -1.7}, "Ga 4s": {"electrons_per_atom": 1.3, "centre_eV": -6.69, "lower_mark_eV": -7.8, "upper_mark_eV": -2.3}, "Ga 4p": {"electrons_per_atom": 2.7, "centre_eV": -2.43, "lower_mark_eV": -4.3, "upper_mark_eV": -0.6}}, "states_at_the_fermi_level_per_eV_per_atom": 0.43, "mean_states_per_eV_per_atom_in_ranges_from_the_fermi_level": {"−1.5 to 0 eV": 0.74, "−0.3 to 0 eV": 0.4, "0 to 0.3 eV": 0.38, "0 to 1.5 eV": 0.76}, "shares_at_the_fermi_level_percent": {"Sc 3d": 47, "Rh 4d": 17, "Ga 4p": 7, "Co 3d": 7, "Ga 4s": 2, "the rest": 20}, "states_at_the_fermi_level_per_eV_per_atom_of_its_element": {"Sc 3d": 0.4, "Co 3d": 0.23, "Rh 4d": 0.3, "Ga 4s": 0.06, "Ga 4p": 0.23}}, "ground_state": {"method": "r²SCAN", "program": "our DFT code", "energy_above_hull_meV_per_atom": 55, "magnetic_order": "antiferromagnetic"}, "notes_on_the_results": {"notes": ["Within 1.5 eV of the Fermi level the density of states, per eV and atom and averaged over about 0.1 eV, is highest (1.60) at −1.35 eV. It stays above half of that from −1.53 to −1.18 eV, which reaches beyond those 1.5 eV. Within 1.5 eV of the Fermi level it is lowest (0.33) at +0.15 eV."]}, "run_times": {"this_property": ["Our DFT code, r²SCAN single point with density of states (16 atoms, 9×9×9 k-mesh, 17×17×17 k-mesh for the density of states, spin-polarised): 6.0 min on 16 vCPUs (AMD EPYC)."]}}